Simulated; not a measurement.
{"formula": "LaAgAu", "space_group": "Pmma", "property": "relaxed structure and formation energy", "method": {"name": "r²SCAN", "program": "our DFT code", "known_error": "On alloys and other crystals with few anions or none in our tests, it missed measured formation enthalpies by 0.05 eV per atom and volumes by 1.5% on average. Its competing phases and elements may have used any of our builds. Put on one zero, their energies agreed within 0.13 meV per atom in nine of ten, but about one magnetic run in fifty ended in another state."}, "notes": ["A learned potential took the relaxation's first steps, and DFT finished it. No distortion of lower symmetry was looked for, except any that an order of spins or orbitals brings, so the crystal may be unstable against one.", "The values with spin–orbit coupling rest on a further run, with no atom moved. All the others leave it out. In our tests on six compounds, our DFT code and VASP differed by 0.01 eV per atom on average in the coupling's effect on the formation energy.", "The hull is built from a list of measured and predicted phases of these elements, in the same method. Most of those were relaxed by a learned potential and then loosely by DFT, which in a few left the potential's cell as it was.", "In our tests the cohesive energies of 22 transition metals missed by 0.4 eV per atom on average, and a compound carries its elements' errors in proportion.", "The states at the Fermi level are averaged over about 0.1 eV.", "The formation energy is relative to double hcp La, fcc Ag and fcc Au."], "values": {"formation_energy_eV_per_atom": -0.615, "energy_above_hull_meV_per_atom": 20, "cohesive_energy_eV_per_atom": 4.02, "band_gap_eV": 0.0, "states_at_fermi_level_per_eV_per_atom": 0.76, "unenhanced_sommerfeld_coefficient_mJ_per_K2_per_mol_of_atoms": 1.79, "density_g_per_cm3": 9.99, "volume_Å3_per_atom": 24.59, "magnetic_order": "none", "formation_energy_with_spin_orbit_eV_per_atom": -0.63, "band_gap_with_spin_orbit_eV": 0.0, "states_at_fermi_level_with_spin_orbit_per_eV_per_atom": 0.69, "dimensions_of_bonding": 3, "is_polar": false, "nearest_neighbours_Å": {"Ag–Ag": 2.71, "Ag–Au": 2.76, "La–Au": 3.24}, "neighbours": {"La": "6 Au (4 at 3.24 and 2 at 3.27 Å), 6 Ag (4 at 3.41 and 2 at 3.45 Å) and 2 La at 3.73 Å", "Ag": "2 Ag at 2.71 Å, 1 Au at 2.76 Å and 6 La (4 at 3.41 and 2 at 3.45 Å)", "Au": "1 Ag at 2.76 Å, 2 Au at 2.81 Å and 6 La (4 at 3.24 and 2 at 3.27 Å)"}, "lowest_mixture_of_other_formulas": [{"formula": "La3Ag4Au2", "space_group": "P-62m", "share_of_atoms": 0.667, "formation_energy_eV_per_atom": -0.545, "structure_is_from": "our own calculations"}, {"formula": "La3AgAu5", "space_group": "Cmcm", "share_of_atoms": 0.333, "formation_energy_eV_per_atom": -0.803, "structure_is_by_analogy": true}], "energy_above_that_mixture_meV_per_atom": 16}, "structure": {"cell": {"a": 4.743, "b": 3.726, "c": 8.347}, "sites": [["La", "2e", 0.25, 0, 0.2316], ["Ag", "2f", 0.25, 0.5, 0.579], ["Au", "2f", 0.25, 0.5, 0.9092]], "relaxed_in": "r²SCAN", "before_relaxation": {"source": "a calculated one from the Open Quantum Materials Database", "space_group": "Pmma", "cell": {"a": 4.805, "b": 3.701, "c": 8.357}, "sites": [["La", "2e", 0.25, 0, 0.2312], ["Ag", "2f", 0.25, 0.5, 0.5783], ["Au", "2f", 0.25, 0.5, 0.9104]]}}, "notes_on_the_results": {"notes": ["The crystal lies 20 meV per atom above another structure of this formula, one from our own calculations in space group P-62m. That structure has a formation energy of −0.636 eV per atom and 24.2 Å³ per atom, and is listed with 9 atoms in its primitive cell. On its own mesh of k-points, that structure's gap is zero in r²SCAN.", "The relaxed crystal is itself among the listed phases, one from OQMD.", "No lower state came from starting with parallel or opposed spins."]}, "run_times": {"relaxation_and_ground_state": ["The learned potential PET-MAD, first guess at the structure, which DFT may not use (6 atoms): 15 s on 4 vCPUs (Intel Xeon).", "Our DFT code, r²SCAN single point, 12 runs: from 8 s (6 atoms, 252 k-points, light settings) to 36 s (12 atoms, 120 k-points, spin-polarised, light settings) on 4 vCPUs (AMD EPYC), summing to 3.3 min.", "Our DFT code, r²SCAN single point, 2 runs (12 atoms, spin-polarised, light settings): 13 s (128 k-points) and 17 s (126 k-points) on 16 vCPUs (AMD EPYC).", "Our DFT code, r²SCAN relaxation (6 atoms, 240 k-points, 5 steps): 27 s on 4 vCPUs (AMD EPYC).", "Our DFT code, r²SCAN relaxation (6 atoms, 630 k-points, 5 steps): 14 s on 16 vCPUs (AMD EPYC).", "Our DFT code, r²SCAN single point with band energies (6 atoms, 320 k-points, bands at 275 k-points): 9 s on 16 vCPUs (AMD EPYC).", "Our DFT code, r²SCAN single point with density of states (6 atoms, 128 k-points, 1,024-point k-mesh for the density of states): 17 s on 4 vCPUs (AMD EPYC).", "Our DFT code, r²SCAN+SOC single point with density of states (6 atoms, 128 k-points, 1,024-point k-mesh for the density of states): 24 s on 16 vCPUs (AMD EPYC).", "Together these used 38 vCPU-minutes."]}}